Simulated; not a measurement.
{"material": "Y₃Si₅ on AlN(000-1)", "family": "contacts to nitride semiconductors", "design": {"semiconductor": "AlN", "face": "(000-1)", "contact": "Y3Si5"}, "name": "Y₃Si₅ on AlN(000-1)", "semiconductor": "AlN", "semiconductor_face": "(000-1)", "contact": "Y3Si5", "contact_structure": "AlB₂ type with ordered vacancies", "contact_space_group": "P-62m", "spin": "none, so any magnetic order is left out", "terminating_element": null, "segregated_element": null, "method": "Periodic cells of alternating semiconductor and contact, each with two interfaces and its own orientation of the contact, which takes the strain. The learned potential PET-MAD chose each cell's endings and arrangement. Our DFT code then relaxed all but the semiconductor's middle in r²SCAN (PAW, 480 eV). A barrier joins r²SCAN's Fermi level to the bulk's HSE06 band edges through the electrostatic potential in that middle, with spin–orbit coupling in the valence edge. It is the named face's, and the interface energy is the mean of that face's and the opposite one's. The interface energy is against the bulk semiconductor and the strained contact, whose strain energy is the learned potential's, at the chemical potentials given, which are in the middle of any range that is left free, and against the pure element for any added atoms. That with no reservoir has each cell at the potentials that favour it least, of those that the two crystals allow. A relaxation has settled once its forces are under 0.12 eV/Å and the next step promises under 0.03 eV, or once they are under 0.35 eV/Å and two steps have gained under 0.03 eV.", "check_against_measurements": {"summary": "This method failed its comparison with measurements on such contacts. Against published electron barriers of 13 contacts on GaN and AlN, it was 1.16 eV off (root mean square), though studies of n-type and p-type layers differ by more than that among themselves. Within one study, the difference between two contacts was 1.00 eV off, which is worse than the 0.42 eV of predicting none. AlGaN₂, BN, most compounds and interface energies are unchecked. That comparison came before the search was made to favour stoichiometric faces, and a rerun of most of its cases was still worse than predicting none. The calculated gaps of GaN and AlN are 3.15 and 5.61 eV, against a measured 3.43 (Liu et al., MRS Proceedings) and 6.02 (Physical Review B 82, 075208, 2010). So these values are this method's, and aren't known to be a real contact's.", "properties": {}}, "notes": ["with one cell, the barrier is that of the arrangement found, and another search could give a different one", "on this polar face the barrier is rough, as the potential's slope in the semiconductor's middle is followed in a straight line to the face", "every interface is clean and at 0 K; the search lets the outer 3 to 4 Å of each crystal mix, which for a reactive metal can take up most or all of the contact, as that may be only 11 Å thick", "the search is short and can miss the lowest arrangement, and the barriers have no image lowering or band bending", "the k-mesh is shifted to leave out the zone's centre, so states at a band's very edge aren't sampled; a negative barrier means that the Fermi level lies in the band, and its size is rough", "VASP supplied the band edges' small steps from the k-mesh to the true extrema, and the spin–orbit shift", "in choosing the cells, any more or less N than a stoichiometric face has was priced at whichever end of the semiconductor's range of chemical potentials favours it least", "the search could add or remove outer atoms, so the element that meets the contact needn't be the one that usually ends this face"], "electron_barrier_eV": 2.08, "hole_barrier_eV": 3.53, "hse06_band_gap_eV": 5.61, "interface_energy_J_per_m2": 1.39, "interface_energy_with_no_reservoir_J_per_m2": 1.53, "values_are": "means over the cells", "cells_without_a_result": 0, "barrier_standard_error_eV": 0.27, "barrier_standard_error_is": "from the 0.27 eV by which such a contact's cells usually scatter", "chemical_potentials_against_the_elements_eV": {"Al": -1.63, "N": -1.63, "Y": -0.96, "Si": -0.58}, "cells": [{"contact_face": "(0001)", "contact_strains_percent": [-6.5, -6.5], "area_angstrom2": 33.4, "formula": "Al36N36Si19Y12", "electron_barrier_eV": 2.08, "hole_barrier_eV": 3.53, "interface_energy_J_per_m2": 1.39, "rough_electron_barrier_at_the_opposite_face_eV": 2.64, "k_mesh": [6, 6, 1], "largest_force_eV_per_angstrom": 0.1, "relaxation_settled": true, "thickest_mixed_layer_angstrom": 0.0, "contact_atoms": 31, "contact_atoms_over_3.6_angstrom_from_the_semiconductors": 24, "structure_from_the_learned_potential": {"lattice_angstrom": [[6.212, 0.0, 0.0], [3.106, 5.38, 0.0], [-1.87, 0.645, 40.222]], "species": ["Y", "Y", "Y", "Si", "Si", "Si", "Si", "Al", "Al", "Al", "Al", "N", "N", "N", "N", "Al", "Al", "Al", "Al", "N", "N", "N", "N", "Al", "Al", "Al", "Al", "N", "N", "N", "N", "Al", "Al", "Al", "Al", "N", "N", "N", "N", "Al", "Al", "Al", "Al", "N", "N", "N", "N", "Al", "Al", "Al", "Al", "N", "N", "N", "N", "Al", "Al", "Al", "Al", "N", "N", "N", "N", "Al", "Al", "Al", "Al", "N", "N", "N", "N", "Al", "Al", "Al", "Al", "N", "N", "N", "N", "Y", "Y", "Y", "Si", "Si", "Si", "Si", "Si", "Y", "Y", "Y", "Si", "Si", "Si", "Si", "Si", "Y", "Y", "Y", "Si", "Si", "Si", "Si", "Si"], "cartesian_positions_angstrom": [[0.899, 1.179, -14.996], [7.003, 4.617, -14.909], [3.864, 3.132, -14.902], [8.991, 5.135, -12.744], [5.708, 2.526, -12.735], [1.909, 2.677, -12.722], [5.193, 5.084, -12.699], [4.735, 2.679, -10.272], [6.136, 5.366, -10.255], [9.294, 5.359, -10.247], [1.589, 2.69, -10.223], [4.611, 0.881, -9.705], [3.167, 3.568, -9.669], [1.505, 0.905, -9.643], [6.252, 3.594, -9.636], [4.642, 0.894, -7.762], [3.126, 3.582, -7.749], [6.223, 3.59, -7.732], [1.538, 0.901, -7.735], [9.302, 5.377, -7.184], [4.671, 2.682, -7.176], [1.567, 2.694, -7.174], [3.096, 0.005, -7.173], [-0.005, -0.001, -5.267], [7.77, 2.691, -5.262], [6.21, 5.381, -5.262], [4.663, 2.686, -5.263], [4.657, 0.895, -4.685], [6.214, 3.586, -4.688], [1.549, 0.896, -4.689], [3.11, 3.586, -4.687], [4.659, 0.897, -2.781], [6.212, 3.586, -2.781], [1.553, 0.897, -2.781], [3.106, 3.586, -2.781], [0.0, 0.0, -2.193], [7.765, 2.69, -2.193], [6.212, 5.38, -2.193], [4.659, 2.69, -2.193], [0.0, 0.0, -0.294], [7.765, 2.69, -0.294], [6.212, 5.38, -0.294], [4.659, 2.69, -0.294], [4.659, 0.897, 0.294], [6.212, 3.586, 0.294], [1.553, 0.897, 0.294], [3.106, 3.586, 0.294], [4.659, 0.897, 2.193], [6.212, 3.586, 2.193], [1.553, 0.897, 2.193], [3.106, 3.586, 2.193], [0.0, 0.0, 2.781], [7.765, 2.69, 2.781], [6.212, 5.38, 2.781], [4.659, 2.69, 2.781], [0.001, 0.0, 4.671], [7.766, 2.688, 4.667], [6.214, 5.381, 4.667], [4.658, 2.691, 4.667], [4.658, 0.899, 5.286], [6.212, 3.586, 5.278], [1.556, 0.895, 5.287], [3.104, 3.585, 5.286], [6.212, 3.587, 7.151], [4.664, 0.902, 7.165], [3.098, 3.59, 7.166], [1.554, 0.889, 7.167], [6.21, 0.0, 7.78], [4.661, 2.702, 7.79], [7.753, 2.687, 7.79], [6.221, 5.371, 7.79], [6.211, 0.002, 9.651], [4.631, 2.733, 9.652], [3.155, 0.004, 9.655], [1.534, 2.643, 9.655], [1.562, 0.869, 10.3], [4.676, 0.919, 10.312], [3.077, 3.593, 10.311], [6.212, 3.587, 10.483], [8.155, 3.781, 12.34], [5.336, 1.83, 12.353], [5.064, 5.246, 12.354], [1.523, 1.827, 14.434], [3.863, 3.182, 14.438], [3.861, 0.472, 14.439], [6.184, 0.033, 14.463], [6.19, 3.617, 14.498], [5.095, 5.319, 16.614], [8.208, 3.712, 16.616], [5.259, 1.824, 16.616], [6.192, 3.62, 18.791], [6.187, 0.033, 18.793], [3.866, 0.466, 18.792], [1.513, 1.826, 18.795], [3.87, 3.188, 18.793], [5.097, 5.316, 20.968], [8.205, 3.715, 20.968], [5.267, 1.827, 20.966], [6.205, 3.609, 23.127], [6.202, 0.044, 23.13], [3.871, 0.453, 23.119], [1.556, 1.826, 23.179], [3.87, 3.206, 23.124]]}, "structure_relaxed_in_r2scan": {"lattice_angstrom": [[6.212, 0.0, 0.0], [3.106, 5.38, 0.0], [-1.885, 0.678, 40.211]], "species": ["Y", "Y", "Y", "Si", "Si", "Si", "Si", "Al", "Al", "Al", "Al", "N", "N", "N", "N", "Al", "Al", "Al", "Al", "N", "N", "N", "N", "Al", "Al", "Al", "Al", "N", "N", "N", "N", "Al", "Al", "Al", "Al", "N", "N", "N", "N", "Al", "Al", "Al", "Al", "N", "N", "N", "N", "Al", "Al", "Al", "Al", "N", "N", "N", "N", "Al", "Al", "Al", "Al", "N", "N", "N", "N", "Al", "Al", "Al", "Al", "N", "N", "N", "N", "Al", "Al", "Al", "Al", "N", "N", "N", "N", "Y", "Y", "Y", "Si", "Si", "Si", "Si", "Si", "Y", "Y", "Y", "Si", "Si", "Si", "Si", "Si", "Y", "Y", "Y", "Si", "Si", "Si", "Si", "Si"], "cartesian_positions_angstrom": [[0.942, 1.139, -15.014], [7.009, 4.563, -14.913], [3.873, 3.11, -14.91], [8.998, 5.12, -12.742], [5.755, 2.49, -12.736], [1.936, 2.623, -12.714], [5.19, 5.086, -12.696], [4.733, 2.683, -10.297], [6.13, 5.373, -10.276], [9.285, 5.366, -10.266], [1.592, 2.693, -10.24], [4.604, 0.889, -9.7], [3.168, 3.574, -9.67], [1.501, 0.91, -9.638], [6.254, 3.601, -9.642], [4.638, 0.898, -7.78], [3.127, 3.584, -7.767], [6.223, 3.594, -7.751], [1.536, 0.904, -7.749], [9.299, 5.38, -7.176], [4.672, 2.686, -7.169], [1.566, 2.698, -7.166], [3.093, 0.008, -7.164], [-0.007, 0.001, -5.274], [7.769, 2.694, -5.269], [6.208, 5.383, -5.269], [4.662, 2.689, -5.271], [4.656, 0.898, -4.676], [6.213, 3.589, -4.679], [1.548, 0.899, -4.681], [3.11, 3.588, -4.679], [4.659, 0.897, -2.781], [6.212, 3.586, -2.781], [1.553, 0.897, -2.781], [3.106, 3.586, -2.781], [0.0, 0.0, -2.193], [7.765, 2.69, -2.193], [6.212, 5.38, -2.193], [4.659, 2.69, -2.193], [0.0, 0.0, -0.294], [7.765, 2.69, -0.294], [6.212, 5.38, -0.294], [4.659, 2.69, -0.294], [4.659, 0.897, 0.294], [6.212, 3.586, 0.294], [1.553, 0.897, 0.294], [3.106, 3.586, 0.294], [4.659, 0.897, 2.193], [6.212, 3.586, 2.193], [1.553, 0.897, 2.193], [3.106, 3.586, 2.193], [0.0, 0.0, 2.781], [7.765, 2.69, 2.781], [6.212, 5.38, 2.781], [4.659, 2.69, 2.781], [0.0, 0.0, 4.684], [7.765, 2.687, 4.679], [6.214, 5.382, 4.679], [4.656, 2.691, 4.679], [4.659, 0.9, 5.275], [6.212, 3.586, 5.267], [1.556, 0.895, 5.276], [3.103, 3.585, 5.275], [6.212, 3.587, 7.16], [4.665, 0.903, 7.177], [3.097, 3.59, 7.177], [1.555, 0.888, 7.179], [6.211, 0.0, 7.751], [4.66, 2.704, 7.764], [7.752, 2.685, 7.766], [6.224, 5.371, 7.765], [6.211, 0.001, 9.657], [4.629, 2.728, 9.66], [3.153, 0.006, 9.662], [1.537, 2.646, 9.664], [1.564, 0.864, 10.254], [4.682, 0.922, 10.262], [3.073, 3.596, 10.265], [6.212, 3.586, 10.416], [8.149, 3.801, 12.361], [5.366, 1.82, 12.367], [5.05, 5.222, 12.366], [1.522, 1.825, 14.426], [3.859, 3.17, 14.426], [3.865, 0.463, 14.425], [6.191, 0.025, 14.456], [6.188, 3.612, 14.48], [5.09, 5.3, 16.594], [8.196, 3.725, 16.601], [5.282, 1.821, 16.596], [6.19, 3.617, 18.784], [6.19, 0.026, 18.786], [3.868, 0.466, 18.785], [1.517, 1.822, 18.791], [3.866, 3.173, 18.783], [5.088, 5.292, 20.971], [8.193, 3.735, 20.966], [5.294, 1.822, 20.968], [6.203, 3.612, 23.121], [6.201, 0.031, 23.132], [3.87, 0.452, 23.106], [1.544, 1.825, 23.173], [3.872, 3.197, 23.111]]}}], "notes_on_the_results": {"notes": ["the search could add or remove atoms at the chemical potentials given, as if from a reservoir, and the interface energy includes what that gained; had the two crystals been their only source, with pure elements left over, the same cells would give 1.53 J/m², or less if those elements reacted in turn"]}, "run_times": ["structure search with the learned potential PET-MAD (103 atoms): 543 s on 16 vCPUs (AMD EPYC).", "r²SCAN relaxation in our DFT code (103 atoms): 128 s on 16 vCPUs (AMD EPYC).", "r²SCAN single point in our DFT code (103 atoms): 276 s on 16 vCPUs (Intel Xeon)."]}